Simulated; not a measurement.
{"formula": "La2Sc2CBi2", "space_group": "I4/mmm", "property": "electric field gradients and quadrupole couplings", "method": {"name": "r²SCAN+rVV10", "program": "dft", "known_error": "In our tests on 74 crystals, none a known magnet or with a U, 83 quadrupole couplings lay typically 10% from the measured ones, but small ones can be far off, and in four salts with nearly degenerate d orbitals Fe's Mössbauer splittings were mostly 1.6 to 3 times too large."}, "notes": ["The gradients are for atoms at rest. Vzz is the tensor's principal value of largest size. A coupling is the size of eQVzz/h, for the isotope's tabulated quadrupole moment Q (Stone, IAEA, INDC(NDS)-0833, 2021, and for Bi arXiv:2503.19488). The gradients are calculated with harder PAW data than usual, which can change the gradients at elements other than Bi by about a tenth.", "Spin–orbit coupling is left out, which can move the gradients at and beside Bi. In our tests it moved some heavy elements' by next to nothing, and Bi's in Bi₂Se₃ by over half.", "The gradients are those of the magnetic state, whose order, uneven filling of the orbitals or slight distortion can give a site a gradient or an asymmetry that the structure's symmetry forbids. Where it makes a site's atoms differ, the largest is given. An NQR line leaves out the hyperfine field of that order, which would split it."], "caution": "Some of these results are doubtful; see the notes after them.", "values": {"sites": {"La": {"Vzz_1e21_V_per_m2": -8.32, "asymmetry": 0.0, "isotope": "139La", "quadrupole_coupling_size_MHz": 41.5, "highest_NQR_line_MHz": 8.88}, "Sc": {"Vzz_1e21_V_per_m2": -10.4, "asymmetry": 0.12, "isotope": "45Sc", "quadrupole_coupling_size_MHz": 55.2, "highest_NQR_line_MHz": 11.8}, "C": {"Vzz_1e21_V_per_m2": 0.67, "asymmetry": 0.0}, "Bi": {"Vzz_1e21_V_per_m2": 8.24, "asymmetry": 0.0, "Vzz_axis": "along c (towards a neighbouring La)", "isotope": "209Bi", "quadrupole_coupling_size_MHz": 84.0, "highest_NQR_line_MHz": 14.0}}}, "structure": {"cell": {"a": 4.63, "c": 16.652}, "sites": [["La", "4e", 0, 0, 0.1616], ["Sc", "4c", 0, 0.5, 0], ["C", "2a", 0, 0, 0], ["Bi", "4e", 0, 0, 0.3699]], "relaxed_in": "r²SCAN+rVV10", "starting_structure": "a calculated one from the Alexandria database"}, "ground_state": {"method": "r²SCAN+rVV10", "program": "dft", "energy_above_hull_meV_per_atom": 0, "magnetic_order": "ferromagnetic", "kind_of_order_is_decided_in_this_method": false}, "notes_on_the_results": {"notes": ["By Löwdin's projections, Bi's p orbital along the axis of Vzz holds 1.32 electrons, and the two across it 1.28 each on average. These counts move charge from anions to cations, so they compare only between sites with like neighbours, and to about 0.03 electron. In our tests an imbalance of under 0.2 electron followed the gradient poorly.", "At La, Sc and C, a coarser mesh of k-points may change the gradient by up to a quarter, or by 0.04 × 10²¹ V/m² where it is small.", "The remaining notes are on the crystal's structure and ground state.", "The magnetic order is undecided, since a rougher run with opposed spins, which are slight within the atomic spheres, ended near or below parallel spins and wasn't followed up. DFT often gives a metal weak moments that the real one lacks, so this one's may not be real."]}, "run_times": {"this_property": ["r²SCAN+rVV10 single point with electric field gradients, 2 runs (7 atoms, spin-polarised, 800 eV cutoff): 78 s (1,125 k-points) and 2.4 min (2,352 k-points) on 16 vCPUs (AMD EPYC).", "r²SCAN+rVV10 single point (7 atoms, 512 k-points, spin-polarised): 25 s on 16 vCPUs (AMD EPYC).", "Together these used 66 vCPU-minutes."]}}